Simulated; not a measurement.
{"formula": "La4Ag2ZnAl", "space_group": "R-3m", "property": "plasma frequency and Fermi velocity", "method": {"name": "r²SCAN", "program": "The DFT code and BoltzTraP2 26.3.1", "known_error": "In our tests on 28 metals, its plasma frequencies missed the measured ones by 13% in the median and were mostly too high, most of all in the magnets Fe and FeSn, at 1.7 and 2.6 times the measured."}, "notes": ["BoltzTraP2 interpolated the bands from 1794 irreducible k-points. The sums over the Fermi surface are at 300 K, without spin–orbit coupling. The plasma frequency is Drude's, unscreened. All electrons are taken to have one mean free path λ, which isn't calculated. Correlations that make electrons heavier are left out.", "These are the figures of the magnetic order that is given, and can change much with that order."], "caution": "The crystal's structure or ground state is in some doubt; see the notes after the results.", "structure": {"cell": {"a": 5.39, "c": 26.377}, "sites": [["La", "6c", 0, 0, 0.1226], ["La", "6c", 0, 0, 0.3728], ["Ag", "6c", 0, 0, 0.247], ["Zn", "3a", 0, 0, 0], ["Al", "3b", 0, 0, 0.5]], "relaxed_in": "r²SCAN", "starting_structure": "a calculated one from the Alexandria database"}, "values": {"plasma_frequency_eV": 3.15, "rms_fermi_velocity_1e5_m_per_s": 3.39, "resistivity_times_mean_free_path_1e-16_ohm_m2": 19.2, "lowest_plasma_frequency_eV": 3.13, "highest_plasma_frequency_eV": 3.15, "resistivity_times_mean_free_path_along_best_axis_1e-16_ohm_m2": 19.0, "resistivity_times_mean_free_path_along_worst_axis_1e-16_ohm_m2": 19.5, "spin_polarisation_of_current_percent": -14}, "ground_state": {"method": "r²SCAN", "program": "dft", "energy_above_hull_meV_per_atom": 39, "magnetic_order": "ferromagnetic", "kind_of_order_is_decided_in_this_method": false}, "notes_on_the_results": {"notes": ["The plasma frequency is 3.15 eV in the ab plane and 3.13 along c, with a root mean square of 3.15.", "The resistivity times λ is 19.0 × 10⁻¹⁶ Ω m² in the ab plane and 19.5 along c, with a harmonic mean of 19.2.", "The mean plasma frequency is 2.06 eV for the majority spin and 2.38 eV for the minority spin, which add in squares. In these sums the two spins have 0.61 and 0.30 states per eV and atom, with root-mean-square velocities of 2.72 and 4.45 × 10⁵ m/s. With one relaxation time, the current's spin polarisation is 14%, in favour of the minority spin.", "The remaining notes are on the crystal's structure and ground state.", "The magnetic order is undecided, since the lowest states are too close to rank with confidence. DFT often gives a metal weak moments that the real one lacks, so this one's may not be real."]}, "run_times": {"this_property": ["r²SCAN single point with band energies, 11 runs (8 atoms, 500 k-points, spin-polarised): from 15 s (bands at 48 k-points) to 41 s (bands at 598 k-points) on 16 vCPUs (AMD EPYC), summing to 5.8 min.", "BoltzTraP2, band interpolation and Boltzmann transport, 5 runs (8 atoms, 16 bands): from 5 s (48 irreducible k-points) to 32 s (1,794 irreducible k-points) on 4 vCPUs (Intel Xeon), summing to 59 s.", "Together these used 96 vCPU-minutes."]}}